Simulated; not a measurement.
{"formula": "BaAg(SeO4)2", "space_group": "P-1", "property": "band gap", "method": {"name": "HSE06, without phonons or spin–orbit coupling", "program": "dft", "known_error": "We have no test on such magnets, and in our tests on 44 magnetic insulators of 3d metals HSE06 missed the measured gap by 0.7 eV on average."}, "notes": ["Whether the gap is direct is judged in the zone of the magnetic cell, which is twice as large as the crystal's primitive cell and folds its bands.", "The remaining notes are on the crystal's structure and ground state.", "r²SCAN can choose the wrong magnetic order, or give one to a crystal that really has none."], "caution": "The crystal's structure or ground state is in some doubt; see the notes after the results.", "values": {"band_gap_eV": 2.27, "gap_type": "indirect", "least_direct_gap_eV": 2.38, "sizes_of_the_largest_moments_within_atomic_spheres_μB": {"Ag": 0.57}}, "structure": {"cell": {"a": 5.097, "b": 5.126, "c": 8.134, "alpha": 87.09, "beta": 72.43, "gamma": 61.32}, "sites": [["Ag", "1a", 0, 0, 0], ["Ba", "1g", 0, 0.5, 0.5], ["Se", "2i", 0.4825, 0.7684, 0.2409], ["O", "2i", 0.1607, 0.2617, 0.8198], ["O", "2i", 0.2298, 0.0632, 0.1695], ["O", "2i", 0.354, 0.8341, 0.4548], ["O", "2i", 0.4935, 0.4593, 0.1896]], "relaxed_in": "r²SCAN", "starting_structure": "a calculated one from the Alexandria database"}, "ground_state": {"method": "r²SCAN", "program": "dft", "energy_above_hull_meV_per_atom": 46, "band_gap_eV": 0.87, "magnetic_order": "antiferromagnetic", "kind_of_order_is_decided_in_this_method": false}, "notes_on_the_results": {"notes": ["The remaining notes are on the crystal's structure and ground state.", "The crystal's relaxation began in space group R-3 with 12 atoms in the primitive cell, and didn't keep that symmetry.", "The magnetic order is undecided, since the lowest states are too close to rank with confidence."]}, "run_times": {"this_property": ["HSE06 single point with band energies (24 atoms, 24 k-points, bands at 7 k-points, spin-polarised): 61 s on 16 vCPUs (AMD EPYC)."]}}